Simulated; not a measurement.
{"formula": "Fe7Co", "space_group": "Immm", "property": "pair of antisites", "of": {"defect": "Co and Fe on each other's sites", "charge": 0}, "method": {"name": "r²SCAN supercell, relaxed in a fixed cell", "program": "dft", "known_error": "It wasn't checked against measurement; in our tests larger cells changed it by up to 0.52 eV, and may change it by more where the two atoms aren't neighbours or leave their sites."}, "notes": ["Two nearby atoms of unlike elements, from among Co and Fe, were exchanged in a ferromagnetic supercell of 64 atoms that repeats every 9.4 Å, and all atoms were relaxed in the fixed cell.", "An element's sites are numbered in the order in which the structure lists them.", "The remaining notes are on the crystal's structure and ground state.", "r²SCAN puts the magnetic metals Cr, Fe and Co too low in energy beside many of their compounds, so one that has been made can seem unstable, most of all where that element is among its competing phases.", "r²SCAN can give a metal moments that are too large, or that the real one lacks, and can choose the wrong order."], "values": {"energy_to_exchange_two_nearby_atoms_eV": 0.04}, "structure": {"cell": {"a": 2.846, "b": 4.043, "c": 16.128}, "sites": [["Fe", "2a", 0, 0, 0], ["Fe", "4i", 0, 0, 0.2501], ["Fe", "4j", 0.5, 0, 0.1258], ["Fe", "4j", 0.5, 0, 0.3768], ["Co", "2c", 0.5, 0.5, 0]], "relaxed_in": "r²SCAN", "starting_structure": "a calculated one from the Alexandria database"}, "ground_state": {"method": "r²SCAN", "program": "dft", "energy_above_hull_meV_per_atom": 3, "magnetic_order": "ferromagnetic"}, "notes_on_the_results": {"notes": ["The cheapest pair is Co–Fe3 (2.86 Å), whose exchange takes 0.04 eV.", "The mean distance to the atoms that were nearest to each site goes from 2.46 to 2.47 Å with Fe on Co's site (8 Fe) and from 2.47 to 2.45 Å with Co on Fe3's site (8 Fe).", "The exchanged atoms' moments: Fe +2.7 μB, against +2.7 on its own site; Co +1.9 μB, against +1.9 on its own site. Each is counted in a sphere whose size follows the atom's shortest bond, so part of a change can come from that.", "A learned potential (PET-OMat) gave DFT its first guesses, and found no other low minimum by pushing the atoms around this pair, leaving aside any in which it goes back. Also relaxed: Co–Fe2 (4.03 Å), 0.01 eV higher; Co–Fe4 (2.44 Å), 0.08 eV higher; Co–Fe1 (2.47 Å), 0.25 eV higher. Part of that comparison is only on the relaxation's coarser k-points."]}, "run_times": {"this_property": ["The learned potential PET-OMat, relaxations of a supercell with an antisite pair (64 atoms, 4 defect positions): 23 s on 16 vCPUs (AMD EPYC).", "r²SCAN relaxation in a fixed cell, 5 runs (64 atoms, 3×3×3 k-mesh, spin-polarised, 4 steps): 3.5 to 5.3 min each on 16 vCPUs (Intel Xeon), summing to 22 min.", "r²SCAN single point, 12 runs (spin-polarised): from 98 s (64 atoms, 3×3×3 k-mesh) to 17 min (64 atoms, 192 k-points) on 16 vCPUs, summing to 73 min.", "r²SCAN single point (8 atoms, 216 k-points, spin-polarised): 44 s on 4 vCPUs (Intel Xeon).", "Together these used 25 vCPU-hours.", "Its runs, timed or not, include those on the perfect crystal."]}}